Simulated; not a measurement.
{"formula": "Ag2ZrTeO6", "space_group": "R-3", "property": "Seebeck coefficient against doping and temperature", "of": {"carriers": "electrons"}, "method": {"name": "Boltzmann equation at a constant relaxation time, on r²SCAN's bands with spin–orbit coupling", "program": "The DFT code and BoltzTraP2 26.3.1", "known_error": "In our only tests with gaps over 1 eV in r²SCAN, on three oxides and TiCoSb, whose gaps reach 2.2 eV, it fell short of all 14 measured coefficients, typically by a third."}, "notes": ["BoltzTraP2 interpolated the bands from 252 k-points that symmetry leaves distinct, and misses further points near the edges by about 1 meV.", "Each mass is that of one parabolic band with as many electrons and the same conductivity or Seebeck coefficient.", "The values without an axis are for grains of all orientations side by side.", "While one sign of carrier conducts, the coefficient depends on how the relaxation time changes with energy, and not on its length. The second set of values has scattering in proportion to the density of states, which in doped crystals missed measurements by more, nearly always falling short, and sometimes had the wrong sign.", "Doping only moves the Fermi level in the static crystal's bands, which is crude at 10²¹ per cm³. Phonon drag and polarons are left out, and whether the crystal can be so doped or so heated isn't calculated.", "The remaining notes are on the crystal's structure and ground state.", "r²SCAN puts Cu's and Ag's filled d levels too high, so such a compound's gap is typically 0.8 to 1.5 eV too narrow, and can close."], "values": {"net_doping_per_cm3": [1e+18, 1e+19, 1e+20, 1e+21], "seebeck_coefficient_microvolt_per_K": {"300 K": [-370, -190, -108, -39], "600 K": [-528, -338, -190, -75], "900 K": [-624, -429, -251, -107]}, "seebeck_coefficient_with_scattering_by_density_of_states_microvolt_per_K": {"300 K": [-306, -125, 5, -19], "600 K": [-404, -212, -58, -34], "900 K": [-483, -288, -118, -48]}, "seebeck_coefficient_by_axis_microvolt_per_K": {"a": {"300 K": [-370, -189, -106, -39], "600 K": [-526, -336, -188, -75], "900 K": [-623, -428, -250, -107]}, "c": {"300 K": [-371, -191, -110, -39], "600 K": [-531, -341, -192, -75], "900 K": [-627, -432, -253, -106]}}, "conductivity_over_relaxation_time_1e18_per_ohm_m_s": {"300 K": [0.077, 0.76, 6.4, 49], "600 K": [0.067, 0.65, 5.9, 47], "900 K": [0.058, 0.57, 5.5, 46]}, "conductivity_over_relaxation_time_by_axis_1e18_per_ohm_m_s": {"a": {"300 K": [0.079, 0.77, 6.4, 48], "600 K": [0.067, 0.66, 5.9, 47], "900 K": [0.058, 0.58, 5.5, 45]}, "c": {"300 K": [0.074, 0.73, 6.3, 49], "600 K": [0.065, 0.64, 5.9, 48], "900 K": [0.058, 0.57, 5.5, 46]}}, "fermi_level_above_the_conduction_band_bottom_eV": {"300 K": [-0.04, 0.03, 0.15, 0.38], "600 K": [-0.16, -0.03, 0.12, 0.36], "900 K": [-0.32, -0.14, 0.06, 0.35]}, "conductivity_mass_in_electron_masses": {"300 K": [0.37, 0.37, 0.44, 0.58], "600 K": [0.42, 0.43, 0.48, 0.59], "900 K": [0.49, 0.49, 0.52, 0.62]}, "seebeck_mass_in_electron_masses": {"300 K": [0.38, 0.41, 0.85, 1.3], "600 K": [0.65, 0.69, 0.94, 1.3], "900 K": [0.92, 0.94, 1.1, 1.3]}, "highest_power_factor_over_relaxation_time_1e10_W_per_m_K2_s": {"300 K": 9.4, "600 K": 29, "900 K": 53}, "doping_at_that_power_factor_per_cm3": {"300 K": 3e+20, "600 K": 5e+20, "900 K": 7e+20}, "seebeck_coefficient_at_that_power_factor_microvolt_per_K": {"300 K": -77, "600 K": -111, "900 K": -130}, "with_a_coefficient_of_at_least_100_microvolt_per_K": {"highest_power_factor_over_relaxation_time_1e10_W_per_m_K2_s": {"300 K": 8.4}, "doping_at_that_power_factor_per_cm3": {"300 K": 1e+20}, "seebeck_coefficient_at_that_power_factor_microvolt_per_K": {"300 K": -100}}, "gap_of_these_bands_eV": 2.24}, "structure": {"cell": {"a": 5.553, "c": 13.817}, "sites": [["Ag", "6c", 0, 0, 0.2497], ["Zr", "3a", 0, 0, 0], ["Te", "3b", 0, 0, 0.5], ["O", "18f", 0.0159, 0.438, 0.2467]], "relaxed_in": "r²SCAN", "starting_structure": "a calculated one, made by putting other elements into a structure from the Materials Project or the Crystallography Open Database and relaxing it with the learned potential PET-OMat"}, "ground_state": {"method": "r²SCAN", "program": "dft", "energy_above_hull_meV_per_atom": 2, "magnetic_order": "none"}, "notes_on_the_results": {"notes": ["The bands have a gap of 2.24 eV, against a gap of 2.28 eV without spin–orbit coupling.", "Within 0.3 eV of their bottom, the conduction bands have minima at Γ (one valley) and at the zone-boundary point k = (0, 0.5, 1) (3 valleys, 0.14 eV higher). Here k is in the reciprocal axes of the conventional cell. Valleys with a barrier of under 15 meV between them count as one.", "The highest power factor is sought among the dopings of 10¹⁷ to 10²¹ per cm³ that give the coefficient the carriers' own sign, and leave the Fermi level within 0.5 eV of the gap. At 300 K its coefficient is under 100 μV/K in size, so the carriers' own conduction of heat would leave a poor thermoelectric."]}, "run_times": {"this_property": ["r²SCAN+SOC single point with band energies, 3 runs (10 atoms, 4×4×4 k-mesh): from 10 s (bands at 60 k-points) to 21 s (bands at 204 k-points) on 16 vCPUs (AMD EPYC), summing to 41 s.", "BoltzTraP2, band interpolation and Boltzmann transport (10 atoms, 10 bands, 252 irreducible k-points): 10 s on 4 vCPUs (AMD EPYC).", "BoltzTraP2, band interpolation and search for valleys (10 atoms, 10 bands, 252 irreducible k-points): 4 s on 4 vCPUs (AMD EPYC).", "Together these used 12 vCPU-minutes."]}}